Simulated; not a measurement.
{"formula": "CuSbS2", "space_group": "Pnma", "property": "Mössbauer parameters", "of": {"nucleus": "121Sb"}, "method": {"name": "r²SCAN+rVV10", "program": "dft", "known_error": "In our tests its isomer shifts missed 16 measured ones by 0.5 mm/s on average, and its quadrupole couplings missed 83 measured ones of various elements, three of them Sb's, by 10% in the median."}, "notes": ["The parameters are for atoms at rest. The coupling is eQVzz, for a tabulated quadrupole moment Q of −543 mb (Stone, IAEA, INDC(NDS)-0833, 2021).", "The isomer shift is against InSb, from the density at the nucleus by a straight line that is fitted to measured shifts. In our tests that line put InSb itself at +0.47 mm/s, and not at zero. How well it ranks similar crystals hasn't been tested.", "Spin–orbit coupling is left out, which can move the gradients at and beside Sb. In our tests it moved some heavy elements' by next to nothing, and Bi's in Bi₂Se₃ by over half.", "The remaining notes are on the crystal's structure and ground state.", "r²SCAN+rVV10 puts Cu's and Ag's filled d levels too high, so such a compound's gap is typically 0.6 to 1.1 eV too narrow, and can close."], "caution": "The crystal's structure or ground state is in some doubt; see the notes after the results.", "values": {"sites": {"Sb": {"isomer_shift_mm_per_s": -5.18, "quadrupole_coupling_mm_per_s": 10.72, "Vzz_1e21_V_per_m2": -24.5, "asymmetry": 0.11, "Vzz_axis": "at 30° to its shortest bond (to S)"}}}, "structure": {"cell": {"a": 6.045, "b": 3.772, "c": 14.409}, "sites": [["Cu", "4c", 0.2458, 0.25, 0.1736], ["Sb", "4c", 0.2738, 0.25, 0.9364], ["S", "4c", 0.1216, 0.25, 0.3224], ["S", "4c", 0.378, 0.25, 0.5986]], "relaxed_in": "r²SCAN+rVV10", "starting_structure": "a measured one from the Crystallography Open Database"}, "ground_state": {"method": "r²SCAN+rVV10", "program": "dft", "energy_above_hull_meV_per_atom": 2, "magnetic_order": "none"}, "notes_on_the_results": {"notes": ["By Löwdin's projections, Sb's valence shell holds 1.84 s and 2.48 p electrons, of which the p orbital along the axis of Vzz holds 0.96 electrons, and the two across it 0.76 each on average. These counts move charge from anions to cations, so they compare only between sites with like neighbours, and to about 0.03 electron. So small an imbalance says little about the gradient. In a few test crystals an s electron was worth about −19 mm/s of shift, and a p electron +1.", "The remaining notes are on the crystal's structure and ground state.", "Learned potentials relaxed some other structures of this formula and put them higher, and DFT didn't calculate them, so one may still be lower."]}, "run_times": {"this_property": ["r²SCAN+rVV10 single point with electric field gradients (16 atoms, 120 k-points): 17 s on 4 vCPUs (AMD EPYC).", "r²SCAN+rVV10 single point (16 atoms, 120 k-points): 25 s on 4 vCPUs (AMD EPYC).", "Together these used 2.8 vCPU-minutes."]}}